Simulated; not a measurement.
{"formula": "MnCr3P6Te2O24", "space_group": "P1", "property": "effective masses", "method": {"name": "r²SCAN+U without spin–orbit coupling or phonons, as the bare bands' conductivity masses, averaged over each edge's carriers at 300 K", "program": "The DFT code and BoltzTraP2 26.3.1"}, "notes": ["A carrier's mass is the harmonic mean over directions.", "The distance to the next band is the least at one k-point, among the states within 0.1 eV of the edge.", "A density-of-states mass is that of one band with both spins which would hold as many carriers.", "Spin–orbit coupling on its heavy atoms can change the masses markedly.", "The moments are held in their order, which a real crystal may have lost at 300 K. Another order, even of nearly the same energy, can halve or double a heavy mass.", "Values are capped at 50 mₑ. A heavier mass is only rough, and the interpolation's noise can make it far too light.", "These masses can depend strongly on the U, and with the same U two codes differed by a quarter in one of our tests. Real carriers in such a crystal may hop as small polarons, which are left out.", "Coordinates of k are in the reciprocal axes of the conventional cell.", "The remaining notes are on the crystal's structure and ground state.", "In our tests on oxides, the gap in r²SCAN with a U missed measured ones by 0.5 eV on average, and was about as often too wide as too narrow.", "With spin–orbit coupling a gap in r²SCAN+U is usually too narrow, so it needn't be nearer the real one than the gap without.", "r²SCAN+U can choose the wrong magnetic order, or give one to a crystal that really has none."], "caution": "Some of these results are doubtful; see the notes after them.", "structure": {"cell": {"a": 8.463, "b": 8.497, "c": 8.674, "alpha": 61.34, "beta": 61.86, "gamma": 60.42}, "sites": [["Mn", "1a", 0, 0, 0], ["Cr", "1a", 0.2022, 0.1815, 0.4405], ["Cr", "1a", 0.4971, 0.4735, 0.5397], ["Cr", "1a", 0.7137, 0.6796, 0.9189], ["P", "1a", 0.1033, 0.7712, 0.7533], ["P", "1a", 0.3056, 0.5738, 0.25], ["P", "1a", 0.4091, 0.0682, 0.7367], ["P", "1a", 0.5849, 0.8713, 0.2386], ["P", "1a", 0.8086, 0.3757, 0.7366], ["P", "1a", 0.8716, 0.2917, 0.2515], ["Te", "1a", 0.345, 0.3372, 0.9645], ["Te", "1a", 0.8686, 0.846, 0.4333], ["O", "1a", 0.012, 0.3276, 0.6037], ["O", "1a", 0.0223, 0.2835, 0.305], ["O", "1a", 0.0532, 0.7726, 0.943], ["O", "1a", 0.0958, 0.7381, 0.2473], ["O", "1a", 0.1449, 0.9416, 0.592], ["O", "1a", 0.2564, 0.0166, 0.9102], ["O", "1a", 0.291, 0.4034, 0.2423], ["O", "1a", 0.3012, 0.5876, 0.7427], ["O", "1a", 0.3052, 0.5462, 0.4357], ["O", "1a", 0.3901, 0.112, 0.5539], ["O", "1a", 0.4053, 0.0548, 0.2394], ["O", "1a", 0.4071, 0.257, 0.7425], ["O", "1a", 0.4595, 0.6378, 0.0833], ["O", "1a", 0.5541, 0.703, 0.4058], ["O", "1a", 0.6103, 0.9228, 0.7364], ["O", "1a", 0.6646, 0.8416, 0.0554], ["O", "1a", 0.6681, 0.3715, 0.6752], ["O", "1a", 0.6746, 0.3157, 0.3906], ["O", "1a", 0.74, 0.9145, 0.2589], ["O", "1a", 0.7484, 0.5814, 0.7342], ["O", "1a", 0.7898, 0.2378, 0.9316], ["O", "1a", 0.8713, 0.4327, 0.0599], ["O", "1a", 0.9364, 0.0771, 0.2498], ["O", "1a", 0.9596, 0.725, 0.7359]], "relaxed_in": "r²SCAN+U (U = 1.7 eV on Mn and 1 eV on Cr)", "starting_structure": "a calculated one from the Materials Project"}, "values": {"electron_mass_mₑ": 17, "electron_masses_by_direction_mₑ": {"along [10−1]": 5.9, "at 25° from [1−11]": "over 50", "at 10° from [111]": "over 50"}, "electron_density_of_states_mass_mₑ": 8.7, "effective_density_of_conduction_states_at_300_K_per_cm3": 6.4e+20, "conduction_bottom_at": "zone-boundary point k = (0.5, 0, 0)", "distance_to_the_next_conduction_band_of_its_spin_eV": 0.71, "distance_to_the_conduction_bottom_of_the_other_spin_eV": 0.51, "hole_mass_mₑ": 25, "hole_masses_by_direction_mₑ": {"at 6° from [1−11]": 15, "at 20° from [10−1]": 26, "at 19° from b": "over 50"}, "hole_density_of_states_mass_mₑ": 11, "effective_density_of_valence_states_at_300_K_per_cm3": 9e+20, "valence_top_at": "zone-boundary point k = (0.5, 0, 0)", "distance_to_the_next_valence_band_of_its_spin_eV": 0.01, "distance_to_the_valence_top_of_the_other_spin_eV": 0.51}, "ground_state": {"method": "r²SCAN+U", "program": "dft", "energy_above_hull_meV_per_atom": 95, "magnetic_order": "ferrimagnetic", "kind_of_order_is_decided_in_this_method": false}, "notes_on_the_results": {"notes": ["Electrons, whose edge lies at the zone-boundary point k = (0.5, 0, 0): 5.91 mₑ along [10−1], 140 at 25° from [1−11] and 240 at 10° from [111], with a harmonic mean of 16.6. Their density-of-states mass, that of one band with both spins which would hold as many carriers as all their valleys do, is 8.70 mₑ. At the edge's own wavevector, the next band of its spin lies 0.82 eV higher. Among the states within 0.1 eV of the edge, that vertical distance falls to about 0.71 eV. The other spin's edge lies about 0.51 eV higher.", "Holes, whose edge lies at the zone-boundary point k = (0.5, 0, 0): 15.4 mₑ at 6° from [1−11], 26.1 at 20° from [10−1] and 52 at 19° from b, with a harmonic mean of 24.5. Their density-of-states mass, that of one band with both spins which would hold as many carriers as all their valleys do, is 10.9 mₑ. At the edge's own wavevector, the next band of its spin lies 0.11 eV lower. Among the states within 0.1 eV of the edge, that vertical distance falls to about 0.01 eV. The other spin's edge lies about 0.51 eV lower.", "The gap of these bands, 0.89 eV, is well under HSE06's, 1.66, but HSE06 can overstate the gaps of such compounds, so either may be the nearer.", "The remaining notes are on the crystal's structure and ground state.", "The crystal's relaxation began in space group R3 with 36 atoms in the primitive cell, and didn't keep that symmetry.", "The magnetic order is undecided, since the orders that were compared may have ended in different structures or states.", "The ground state's band edges weren't searched for again with spin–orbit coupling, so its gap with that may be too wide."], "on_the_method": {"known_error": "We have no test on magnets or on bands as narrow as its electrons' and holes', whose masses depend strongly on the functional and the U, and whose real carriers often hop as small polarons."}}, "run_times": {"this_property": ["r²SCAN+U single point with band energies, 5 runs (36 atoms, 120 k-points, spin-polarised): from 3.2 min (bands at 63 k-points) to 8.7 min (bands at 320 k-points) on 16 vCPUs (Intel Xeon), summing to 30 min.", "BoltzTraP2, band interpolation and Boltzmann transport (36 atoms, 3 bands, 320 irreducible k-points): 3 s on 4 vCPUs (AMD EPYC).", "Together these used 7.9 vCPU-hours."]}}